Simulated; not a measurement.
{"formula": "Rb2NaGaAs2", "space_group": "Ibam", "property": "relaxed structure and formation energy", "method": {"name": "r²SCAN+rVV10", "program": "dft"}, "notes": ["A learned potential took the relaxation's first steps, and DFT finished it. No distortion of lower symmetry was looked for, except any that an order of spins or orbitals brings, so the crystal may be unstable against one.", "The hull is built from a list of measured and predicted phases of these elements, in the same method. Most of those were relaxed by a learned potential and then loosely by DFT, which in a few left the potential's cell as it was.", "Our list of phases has no other structure of this formula, so none was compared.", "The gap in r²SCAN+rVV10 is typically 20 to 30% too narrow, by our tests."], "values": {"formation_energy_eV_per_atom": -0.642, "energy_above_hull_meV_per_atom": 0, "cohesive_energy_eV_per_atom": 2.63, "band_gap_eV": 1.33, "gap_is_direct": false, "least_direct_gap_eV": 1.36, "density_g_per_cm3": 4.0, "volume_Å3_per_atom": 28.61, "magnetic_order": "none", "dimensions_of_bonding": 3, "is_polar": false, "nearest_neighbours_Å": {"Ga–As": 2.55, "Na–As": 2.95, "Rb–As": 3.41}, "neighbours": {"Rb": "5 As at 3.41 to 3.83 Å, 2 Na at 3.50 Å and 2 Ga at 3.60 Å [1 more As at 4.05 Å]", "Na": "4 As at 2.95 Å [NaAs₄ tetrahedron, angles 94 to 124°]", "Ga": "4 As at 2.55 Å [GaAs₄ tetrahedron, angles 99 to 115°]", "As": "2 Ga at 2.55 Å (81° apart), 2 Na at 2.95 Å and 5 Rb at 3.41 to 3.83 Å"}, "shortest_distances_of_other_pairs_Å": {"Na–Na": 3.3, "Ga–Ga": 3.3, "Na–Ga": 3.39}, "lowest_mixture_of_other_formulas": [{"formula": "Rb2GaAs2", "space_group": "P2_1/c", "share_of_atoms": 0.357, "formation_energy_eV_per_atom": -0.61, "structure_is_from": "the Materials Project"}, {"formula": "Na6GaAs3", "space_group": "P-1", "share_of_atoms": 0.278, "formation_energy_eV_per_atom": -0.577, "structure_is_from": "the Materials Project"}, {"formula": "Rb6GaAs3", "space_group": "P2_1/m", "share_of_atoms": 0.198, "formation_energy_eV_per_atom": -0.564, "structure_is_by_analogy": true}, {"formula": "Rb3Ga2As2", "space_group": "Immm", "share_of_atoms": 0.167, "formation_energy_eV_per_atom": -0.521, "structure_is_from": "Alexandria"}], "energy_above_that_mixture_meV_per_atom": -65}, "structure": {"cell": {"a": 6.783, "b": 15.33, "c": 6.604}, "sites": [["Rb", "8j", 0.2352, 0.1726, 0], ["Na", "4a", 0, 0, 0.25], ["Ga", "4b", 0.5, 0, 0.25], ["As", "8j", 0.2021, 0.4101, 0]], "relaxed_in": "r²SCAN+rVV10", "before_relaxation": {"source": "a calculated one, made by putting other elements into a structure from the Materials Project or the Crystallography Open Database and relaxing it with the learned potential PET-OMat", "space_group": "Ibam", "cell": {"a": 6.901, "b": 15.628, "c": 6.749}, "sites": [["Rb", "8j", 0.2404, 0.1717, 0], ["Na", "4a", 0, 0, 0.25], ["Ga", "4b", 0.5, 0, 0.25], ["As", "8j", 0.2017, 0.4104, 0]]}}, "notes_on_the_results": {"notes": ["Through its 4 As, Na shares edges with 2 Na and 2 Ga, and corners with 4 Ga. Through its 4 As, Ga shares edges with 2 Na and 2 Ga, and corners with 4 Na. That count leaves out Rb.", "The formation energy is relative to bcc Rb, bcc Na, α-Ga and grey As.", "The relaxed crystal is itself among the listed phases, one from OQMD.", "No moments survive from a start with parallel spins.", "The band gap is indirect, from a point near k = (0, 0.67, 0) to Γ. At their nearest, the two edges' k-points lie 0.27 Å⁻¹ apart. The least direct gap lies at Γ. Here k is in the reciprocal axes of the conventional cell."], "on_the_method": {"known_error": "On compounds with a large volume per atom in our tests, it missed measured formation enthalpies by 0.06 eV per atom and volumes by 1.7% on average. Its competing phases and elements may have used any of our builds. Put on one zero, their energies agreed within 0.13 meV per atom in nine of ten, but about one magnetic run in fifty ended in another state."}}, "run_times": {"relaxation_and_ground_state": ["r²SCAN+rVV10 single point, 2 runs (12 atoms): 27 s (32 k-points, spin-polarised) and 27 s (120 k-points) on 4 vCPUs (Intel Xeon).", "r²SCAN+rVV10 relaxation (12 atoms, 32 k-points, 5 steps): 5 s on 16 vCPUs (AMD EPYC).", "r²SCAN+rVV10 single point with band energies (12 atoms, 32 k-points, bands at 61 k-points): 12 s on 16 vCPUs (Intel Xeon).", "r²SCAN+rVV10 single point with band energies (12 atoms, 32 k-points, bands at 15 k-points): 17 s on 4 vCPUs (Intel Xeon).", "Together these used 9.3 vCPU-minutes."]}}